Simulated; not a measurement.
{"formula": "C24H18N6O2", "space_group": "P-1", "property": "Bader charges", "method": {"name": "r²SCAN+rVV10, with Bader's analysis of the density", "program": "our DFT code", "known_error": "In our tests on over 100 crystals, our DFT code's and VASP's mean charges of an element differed by 0.01 e in the median, and by about 0.3 e at most, in perchlorates, where our DFT code's match a calculation with all the electrons."}, "notes": ["Sites are numbered by element in the order of the structure's list, and are given only where an element's atoms differ by 0.05 e or more.", "A Bader charge is not an oxidation state: in a salt it's usually smaller, and in an alloy it also counts how the atoms share the space.", "Our own script averages the atoms' charges, and gives any maximum of the density on a bond between two like atoms of a non-metal or metalloid to those atoms."], "caution": "The crystal's structure or ground state is in some doubt; see the notes after the results.", "values": {"mean_charges_e": {"C": 0.27, "H": 0.13, "O": -1.24, "N": -1.04}, "charges_of_unlike_sites_e": {"C1": 0.37, "C2": -0.02, "C3": 1.51, "C4": -0.02, "C5": -0.02, "C6": -0.02, "C7": -0.02, "C8": -0.03, "C9": 0.58, "C10": -0.02, "C11": 0.55, "C12": 0.38, "H1": 0.07, "H2": 0.1, "H3": 0.09, "H4": 0.09, "H5": 0.07, "H6": 0.09, "H7": 0.08, "H8": 0.07, "H9": 0.47, "N1": -0.51, "N2": -1.32, "N3": -1.3}, "mean_basin_volumes_Å3": {"C": 9.5, "H": 5.5, "O": 17.6, "N": 14.8}}, "structure": {"cell": {"a": 5.425, "b": 6.58, "c": 13.503, "alpha": 81.55, "beta": 80.84, "gamma": 72.37}, "sites": [["C", "2i", 0.0298, 0.1921, 0.0721], ["C", "2i", 0.0606, 0.4631, 0.8162], ["C", "2i", 0.0953, 0.2839, 0.7549], ["C", "2i", 0.1776, 0.3778, 0.1808], ["C", "2i", 0.2075, 0.646, 0.9273], ["C", "2i", 0.2234, 0.2064, 0.1254], ["C", "2i", 0.2226, 0.2059, 0.4438], ["C", "2i", 0.2521, 0.4752, 0.8718], ["C", "2i", 0.301, 0.8546, 0.6679], ["C", "2i", 0.3187, 0.028, 0.391], ["C", "2i", 0.3731, 0.3453, 0.4388], ["C", "2i", 0.4371, 0.005, 0.666], ["H", "2i", 0.0329, 0.2369, 0.488], ["H", "2i", 0.1133, 0.8724, 0.7126], ["H", "2i", 0.2073, 0.9163, 0.3913], ["H", "2i", 0.3241, 0.3905, 0.2235], ["H", "2i", 0.306, 0.4836, 0.4815], ["H", "2i", 0.3522, 0.6567, 0.9713], ["H", "2i", 0.4073, 0.0811, 0.1222], ["H", "2i", 0.4354, 0.3488, 0.8733], ["H", "2i", 0.4847, 0.2547, 0.7276], ["O", "2i", 0.0922, 0.7657, 0.2641], ["N", "2i", 0.0936, 0.0114, 0.0187], ["N", "2i", 0.348, 0.1814, 0.7222], ["N", "2i", 0.3942, 0.6834, 0.6163]], "relaxed_in": "r²SCAN+rVV10", "starting_structure": "a measured one from the Crystallography Open Database"}, "ground_state": {"method": "r²SCAN+rVV10", "program": "our DFT code", "energy_above_hull_meV_per_atom": 236, "magnetic_order": "none"}, "notes_on_the_results": {"notes": ["The remaining notes are on the crystal's structure and ground state.", "Its volume ends 6% smaller than in the measured structure from which it began. The calculation leaves out thermal and zero-point expansion.", "In our tests on crystals of molecules, so narrow a gap in r²SCAN+rVV10 was typically 25 to 40% narrower than HSE06's, which may itself be too narrow."]}, "run_times": {"this_property": ["Our DFT code, r²SCAN+rVV10 single point with Bader charges (50 atoms, 96 k-points): 32 s on 16 vCPUs (AMD EPYC)."]}}